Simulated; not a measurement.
{"material": "AlN with Sr on 8.33% of the cation sites and Ti on 8.33% of the cation sites, stress-free", "series": ["AlN with 4 X on cation sites and 4 Ti on cation sites, in a cell of 48 formula units, stress-free: the element X changes", "AlN with n Sr on cation sites and n Ti on cation sites, in a cell of 48 formula units, stress-free: the number n changes", "AlN with 4 Sr on cation sites and 4 X on cation sites, in a cell of 48 formula units, stress-free: the element X changes"], "method": "Plane-wave PAW DFT in our DFT code, with static nuclei, in a neutral periodic cell of 48 formula units, Al40Sr4Ti4N48. Structures were searched with the learned potential PET-MAD, which also proposed the steps, and relaxed on r²SCAN+rVV10's forces at the k-point (¼, ¼, ¼). Values in r²SCAN, PBEsol and LDA are each relaxed again in that functional, on its own lattice, and HSE06's are single points on the r²SCAN+rVV10 structures. Energies, gaps and charges are taken on four k-points that include Γ, after a search for lower electronic states, which also tries spin in the main method, and in the others if the gap is narrow. A gap is between the last filled and the first empty level there, a defect's included. The smooth cutoff is centred at 570 eV, or 510 eV in HSE06. The cell's size and c/a are free, and it keeps its hexagonal shape. The cations are in one fixed quasi-random arrangement. Coordinations are Hoppe's effective ones, with their weighted bond lengths. The dopants' and vacancies' sites aren't searched again in the reversed state, so it can differ in energy. Uniform reversal is a climbing elastic band on which the columns of atoms along c are held in step. The atoms are otherwise free. A barrier is its top over the starting state. That top wasn't tested for a second unstable direction, so a lower way may lie beside it. The polarisation is half the charge that a reversal moves along c, by Berry phases. Those phases, and the images' and the reversed state's energies, are at (¼, ¼, ¼). The steepest slope is the field along c at which the band's own path would run downhill throughout. Nothing is relaxed in a field, so it only estimates the intrinsic coercive field. Real films switch by nuclei and moving walls, at lower fields. The free path holds no atoms, and its barrier depends on the cell's size. It was searched with PET-MAD, on which its way between the saddles rests. The other methods have only the saddle that is highest in the main one.", "known_errors": ["The checks against measurements give mean differences, for r²SCAN+rVV10 unless another method is named. Our marks were set beforehand. A value's is in brackets, and changes between compositions or stresses have to be within 50% of their size, with 80% going the right way.", "The polarisation, against the remanent one of AlScN, AlBN, AlYN, AlGdN, GaScN and ZnMgO films: 7% off on 15 values (mark 10%); the changes are 37% off; 6 of 6 go the right way. This met our marks.", "The steepest slope of a uniform reversal's energy against its polarisation, in stress-free cells, against alloy films' coercive fields: 4.0 times as large on 9 values (mark 50%). This missed our marks. In clamped AlScN it's 6 times. Films switch by nuclei and moving walls.", "That slope's relative changes, against those of coercive fields: the changes are 39% off; 12 of 14 go the right way. This met our marks.", "Barriers have no measured values. Other dopants weren't checked, nor the effects of vacancies.", "VASP's r²SCAN+rVV10 differs by 1% on 6 barriers (of 228 meV per formula unit on average).", "In undoped crystals, on 24 barriers (of 409 meV per formula unit on average), the differences from the RPA are 3% for r²SCAN+rVV10, 4% for r²SCAN, 8% for PBEsol, 4% for LDA and 2% for HSE06.", "The free path is searched twice, the second time harder, and the lower sound one is kept. ", "Our DFT code warns that the Berry phases' mesh is coarse, but 2×2×4 k-points changed 7 polarisations by 0.2% at most.", "Another quasi-random arrangement of the dopants changed 12 uniform barriers by 4% on average, and 19 meV per formula unit at most."], "starting_state": {"r²SCAN+rVV10": {"a_A": 3.193, "c_A": 5.062, "c_over_a": 1.586, "mean_u": 0.3843, "least_and_most_buckling_of_a_column_A": [0.27, 0.7], "volume_per_cation_site_A3": 22.34, "by_element": {"Al": {"coordination": 3.9, "bond_A": 1.9, "bader_charge_e": 2.49}, "Sr": {"coordination": 4.1, "bond_A": 2.364, "bader_charge_e": 1.41}, "Ti": {"coordination": 4.0, "bond_A": 1.945, "bader_charge_e": 2.05}, "N": {"coordination": 3.7, "bond_A": 1.907, "bader_charge_e": -2.36}}}, "gap_eV": {"r²SCAN+rVV10": 1.87, "HSE06": 2.83}}, "uniform_reversal": {"by the layered hexagonal structure": {"motion": "Each buckled layer flattens, and buckles the other way.", "barrier_meV_per_formula_unit": {"r²SCAN+rVV10": 263.9, "r²SCAN": 273.2, "PBEsol": 216.0, "LDA": 215.1, "HSE06": 259.5}, "polarisation_uC_per_cm2": {"r²SCAN+rVV10": 126.8, "r²SCAN": 126.6, "PBEsol": 125.8, "LDA": 127.6}, "steepest_slope_as_a_field_there_and_back_MV_per_cm": {"r²SCAN+rVV10": [29.5, 28.6], "r²SCAN": [30.2, 29.3], "PBEsol": [24.9, 24.2], "LDA": [25.2, 24.4]}, "reversed_state's_energy_meV_per_formula_unit": {"r²SCAN+rVV10": 21.6, "r²SCAN": 21.4, "PBEsol": 19.3, "LDA": 20.2}, "r²SCAN+rVV10": {"anions'_mean_travel_against_the_cations_A": 1.177, "effective_charge_of_an_anion_over_that_travel_e": -3.0, "images": {"charge_switched_uC_per_cm2": [0.0, 6.5, 16.7, 31.8, 54.5, 87.4, 131.5, 170.5, 201.1, 222.5, 237.2, 247.3, 253.6], "energy_meV_per_formula_unit": [0.0, 14.9, 55.4, 115.6, 185.7, 243.7, 263.7, 245.6, 194.0, 131.5, 75.3, 35.8, 21.6], "largest_force_left_eV_per_A": 0.06}}, "top": {"r²SCAN+rVV10": {"a_A": 3.379, "c_A": 4.304, "c_over_a": 1.274, "mean_u": 0.5046, "least_and_most_buckling_of_a_column_A": [-0.03, 0.02], "volume_per_cation_site_A3": 21.28, "by_element": {"Al": {"coordination": 4.3, "bond_A": 1.955, "bader_charge_e": 2.51}, "Sr": {"coordination": 5.0, "bond_A": 2.312, "bader_charge_e": 1.36}, "Ti": {"coordination": 4.8, "bond_A": 1.997, "bader_charge_e": 2.07}, "N": {"coordination": 4.1, "bond_A": 1.963, "bader_charge_e": -2.38}}}, "gap_eV": {"r²SCAN+rVV10": 1.45, "HSE06": 2.3}}}}, "lowest_free_path_found": {"search": "PET-MAD relaxed 10 paths, towards 1 reversed state. The one that was kept, by its r²SCAN+rVV10 top, began as the route by the layered hexagonal structure, taken by single columns. It has 21 high summits in PET-MAD, of which r²SCAN+rVV10 refined 1.", "barrier_meV_per_formula_unit": {"r²SCAN+rVV10": 74.5, "r²SCAN": 72.0, "PBEsol": 70.7, "LDA": 73.7, "HSE06": 71.2}, "r²SCAN+rVV10": {"barrier_eV_per_cell": 3.58, "barrier_over_the_lowest_uniform_one": 0.28, "columns_at_the_top": {"under a fifth of the way": 4, "on their way": 3, "over four fifths of the way": 17}}, "top": {"r²SCAN+rVV10": {"a_A": 3.21, "c_A": 5.073, "c_over_a": 1.58, "mean_u": 0.5648, "least_and_most_buckling_of_a_column_A": [-0.71, 0.67], "volume_per_cation_site_A3": 22.63, "by_element": {"Al": {"coordination": 3.9, "bond_A": 1.897, "bader_charge_e": 2.49}, "Sr": {"coordination": 4.0, "bond_A": 2.37, "bader_charge_e": 1.42}, "Ti": {"coordination": 4.1, "bond_A": 1.944, "bader_charge_e": 2.05}, "N": {"coordination": 3.7, "bond_A": 1.904, "bader_charge_e": -2.37}}}, "gap_eV": {"r²SCAN+rVV10": 1.64, "HSE06": 2.63}}}, "changes": {"from": "AlN, stress-free", "the barrier to uniform reversal by the layered hexagonal structure, in meV per formula unit": {"r²SCAN+rVV10": 37.7, "r²SCAN": 38.4, "PBEsol": 21.5, "LDA": 21.0, "HSE06": 35.9, "methods_agree_on_the_sign": "yes"}, "the barrier on the lowest free path found, in meV per formula unit": {"r²SCAN+rVV10": -20.5, "r²SCAN": -19.4, "PBEsol": -21.8, "LDA": -22.3, "HSE06": -20.8, "methods_agree_on_the_sign": "yes"}, "the polarisation that reverses by the layered hexagonal structure, in μC/cm²": {"r²SCAN+rVV10": -8.2, "r²SCAN": -8.1, "PBEsol": -8.0, "LDA": -8.4, "methods_agree_on_the_sign": "yes"}}, "r²SCAN+rVV10_structure_at_the_top_by_the_layered_hexagonal_structure": {"cell_A": [[10.137, 0.0, 0.0], [0.0, 11.705, 0.0], [0.0, 0.0, 8.609]], "fractional_positions": {"Al": "0.0010 0.0004 0.9743; 0.1604 0.2487 0.9724; 0.9984 0.1663 0.2190; 0.1606 0.4115 0.2162; 0.9953 0.0007 0.4656; 0.1590 0.2526 0.4676; 0.9968 0.1664 0.7207; 0.1559 0.4079 0.7219; 0.0031 0.5004 0.9664; 0.1534 0.7550 0.9723; 0.9989 0.6638 0.2200; 0.1607 0.9200 0.2178; 0.9971 0.5009 0.4732; 0.1517 0.7507 0.4690; 0.9946 0.6651 0.7205; 0.1537 0.9202 0.7232; 0.3268 0.9926 0.9727; 0.4989 0.2503 0.9822; 0.3276 0.1710 0.2092; 0.4986 0.4157 0.2185; 0.4986 0.2507 0.4581; 0.3283 0.1647 0.7337; 0.3272 0.4949 0.9638; 0.5058 0.7464 0.9687; 0.4996 0.9167 0.2221; 0.5153 0.7471 0.4725; 0.5090 0.9172 0.7167; 0.8348 0.2558 0.9623; 0.6682 0.1712 0.2290; 0.6749 0.9956 0.4682; 0.8349 0.2512 0.4756; 0.6682 0.1639 0.7093; 0.8416 0.4194 0.7200; 0.6741 0.5030 0.9682; 0.8423 0.7485 0.9671; 0.8390 0.9179 0.2231; 0.6754 0.5029 0.4727; 0.8391 0.7518 0.4723; 0.6838 0.6722 0.7205; 0.8413 0.9156 0.7151", "Sr": "0.3327 0.0071 0.4720; 0.5138 0.4051 0.7221; 0.3317 0.6803 0.7214; 0.6678 0.0049 0.9707", "Ti": "0.3275 0.6634 0.2173; 0.3247 0.4920 0.4723; 0.8387 0.4142 0.2197; 0.6736 0.6678 0.2204", "N": "0.9980 0.0057 0.2223; 0.1586 0.2500 0.2152; 0.9978 0.1670 0.4714; 0.1511 0.4143 0.4647; 0.9968 0.0065 0.7219; 0.1581 0.2473 0.7286; 0.9930 0.1672 0.9724; 0.1624 0.4155 0.9767; 0.0014 0.4998 0.2221; 0.1605 0.7487 0.2178; 0.9968 0.6610 0.4659; 0.1389 0.9048 0.4639; 0.0021 0.4998 0.7216; 0.1313 0.7647 0.7290; 0.9984 0.6601 0.9787; 0.1589 0.9163 0.9826; 0.3297 0.0035 0.2026; 0.4975 0.2491 0.2213; 0.3273 0.2038 0.4711; 0.5091 0.4225 0.4488; 0.3260 0.9945 0.7485; 0.4992 0.2124 0.7243; 0.3284 0.1724 0.9764; 0.4978 0.4244 0.9974; 0.3231 0.4943 0.2293; 0.5039 0.7442 0.2247; 0.3311 0.6639 0.4548; 0.5238 0.9015 0.4631; 0.3091 0.4852 0.7110; 0.5372 0.7603 0.7233; 0.3330 0.6595 0.9916; 0.4767 0.8987 0.9815; 0.6718 0.0028 0.2411; 0.8383 0.2524 0.2275; 0.6690 0.1740 0.4629; 0.8354 0.4177 0.4702; 0.6775 0.0010 0.6936; 0.8333 0.2549 0.7160; 0.6702 0.2010 0.9793; 0.8406 0.4192 0.9739; 0.6726 0.4999 0.2190; 0.8384 0.7502 0.2261; 0.6767 0.6636 0.4657; 0.8398 0.9129 0.4671; 0.7008 0.5169 0.7267; 0.8400 0.7518 0.7177; 0.6750 0.6678 0.9791; 0.8608 0.9015 0.9761"}}, "run_times": ["one route's r²SCAN+rVV10 relaxations and elastic bands in our DFT code, with starts and steps from PET-MAD (96 atoms): 761 s on 8 vCPUs (AMD EPYC 9755).", "a search for paths with PET-MAD, and its r²SCAN+rVV10 saddles in our DFT code, 2 runs (96 atoms): 3,571 to 5,148 s each on 16 vCPUs (Intel Xeon 6975P-C, Intel Xeon Platinum 8488C).", "r²SCAN+rVV10 single points in our DFT code, with a search for lower electronic states and Bader charges (96 atoms): 707 s on 8 vCPUs (AMD EPYC 9755).", "the phases, bands and saddle relaxed again in r²SCAN, in our DFT code, with steps from PET-MAD (96 atoms): 292 s on 8 vCPUs (AMD EPYC 9755).", "r²SCAN single points in our DFT code, with a search for lower electronic states (96 atoms): 574 s on 8 vCPUs (AMD EPYC 9755).", "the phases, bands and saddle relaxed again in PBEsol, in our DFT code, with steps from PET-MAD (96 atoms): 460 s on 8 vCPUs (AMD EPYC 9755).", "PBEsol single points in our DFT code, with a search for lower electronic states (96 atoms): 80 s on 8 vCPUs (AMD EPYC 9755).", "the phases, bands and saddle relaxed again in LDA, in our DFT code, with steps from PET-MAD (96 atoms): 407 s on 8 vCPUs (AMD EPYC 9755).", "LDA single points in our DFT code, with a search for lower electronic states (96 atoms): 67 s on 8 vCPUs (AMD EPYC 9755).", "HSE06 single points in our DFT code, with a search for lower electronic states (96 atoms): 35 s on one H100.", "r²SCAN+rVV10 single points in our DFT code, with a search for lower electronic states and Berry phases (96 atoms): 425 s on 8 vCPUs (AMD EPYC 9755).", "r²SCAN single points in our DFT code, with a search for lower electronic states and Berry phases (96 atoms): 470 s on 8 vCPUs (AMD EPYC 9755).", "PBEsol single points in our DFT code, with a search for lower electronic states and Berry phases (96 atoms): 132 s on 8 vCPUs (Intel Xeon 6975P-C).", "LDA single points in our DFT code, with a search for lower electronic states and Berry phases (96 atoms): 82 s on 8 vCPUs (AMD EPYC 9755)."]}